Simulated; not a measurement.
{"material": "amorphous SiO₂/largely crystalline HfO₂ with an oxide layer of 50% W and 50% Yb, at 10.9×10¹⁴ cations/cm²", "family": "thinner and thicker dipole layers between amorphous silica and largely crystalline hafnia", "design": {"dopant": "Yb", "codopant": "W", "share": 50, "cations": 12}, "added_cations_1e14_per_cm2": {"W": 5.44, "Yb": 5.44}, "method": "Learned potentials made this structure. NEP89 quenched the two films, and PET-MAD relaxed them, and then, with every mass set to 25 u, melted the middle of the stack at 5000 K, held it at 3200 K for 4.5 ps, cooled it to 1400 K in 9 ps and then to 100 K, and relaxed it. r²SCAN in VASP at 420 eV (PAW, Γ point, dipole correction) then relaxed it for up to 12 steps, towards 0.12 eV/Å. Atoms tagged 0 stayed where the potentials put them, and those tagged 2 moved as one body. A threshold shift is the vacuum step of a blank, which is the same stack with a layer of HfO₂, less this stack's. The learned potential is poor for open 4f shells, so it melted Lu in place of Yb, and only the DFT relaxation tells the two apart. There Yb is trivalent, with its 4f electrons held in the core, so their levels are left out of the gap. Our DFT code has no PAW file of Eu, Gd or Yb with 4f in the core, so VASP calculated these cells. The undoped ones are our DFT code's. The blank's layer has as many cations as this one. What HSE06 adds to the blank is taken from a blank with eight. No cell was tested for whether bonds still join the silica to the hafnia.", "check_against_measurements": "At this dose the method failed its check. With La, Al and Y, mean shifts from the blank were 0.37 V off, where predicting no shift gives 0.29, though the three came out in the measured order. From the stack with no layer, which wasn't the check's zero, they were 0.20 V off. The measured values were interpolated or scaled from other doses, and the other elements and quantities are unchecked at this one. No measured shift was compared for W. No measured shift was compared for Yb.", "limits": "There is no silicon channel, gate metal or fixed charge, and the layer was put at the interface by hand. The potentials have no explicit long-range electrostatics. PET-MAD's energies favour large dipoles more than r²SCAN's do, so it probably exaggerates differences between layers. The slab's free faces can set its gap. The melt's height is fixed by an assumed volume for each oxide, which the added thickness mostly repeats.", "note": "This is one small glass. Its step scatters from glass to glass by 0.6 to 1.2 V, depending on the layer, so only the mean of many is a prediction. A state's shares are of its weight inside VASP's PAW spheres, and another division would give other shares.", "zero_of_the_shifts": "The blank only adds HfO₂ to HfO₂, which should shift nothing, yet its vacuum step lies 0.41 ± 0.05 V from that of the stack with no layer, for an unknown cause. So the zero of these shifts is unsure by about that much, and those from the blank were mostly more negative than the measured ones. This layer's mean shift is negative from the blank and positive from the stack with no layer, so the calculation doesn't show which way it moves a threshold.", "threshold_shift_of_all_cells_V": {"mean": -0.281, "standard_error": 0.092, "cells": 128, "mean_from_the_stack_with_no_layer": 0.129}, "r2SCAN": {"vacuum_step_hafnia_less_silica_eV": -2.386, "slab_gap_eV": 1.685, "highest_filled_state_shares": {"O": 0.89, "Si": 0.0, "Hf": 0.0, "W": 0.0, "Yb": 0.1}, "lowest_empty_state_shares": {"O": 0.23, "Si": 0.0, "Hf": 0.05, "W": 0.72, "Yb": 0.0}, "threshold_shift_V": 0.63, "largest_force_left_eV_per_angstrom": 0.418, "dopants": {"W": {"effective_coordination_number": 4.62, "oxygen_bond_angstrom": 1.845, "share_of_its_oxygens_on_Si": 0.18, "share_of_its_oxygens_on_Hf": 0.36}, "Yb": {"effective_coordination_number": 4.79, "oxygen_bond_angstrom": 2.157, "share_of_its_oxygens_on_Si": 0.36, "share_of_its_oxygens_on_Hf": 0.18}}, "Si_O_Si_bridges": 41, "oxygens_on_one_Si": 14, "O_O_bonds": 0}, "structure_from_the_learned_potentials": {"cell_angstrom": [10.5, 10.5, 32.0], "elements": "O O O O O O O O O Si O O Si Si O Si Si Si O O O O O O O Si O O O O O Si O O O O O O O O O O Si Si Si O Si O O O Si O O O Si Si O O Si Si Si O Si O Si Si O O Si O Si Si O Hf O O Hf Hf Hf O O Hf Hf O O O O Hf O O O O Hf Hf Hf Hf Hf O O O O Hf Hf O O O Hf O Hf O O O Hf Hf O O Hf O O Hf O Hf O O O Hf Hf O O O O O O Hf O O O O O O O O O O W O O O O W O Yb O O O O O O O O W O O O O W W O Yb O Yb O O O O O Yb Yb O W O Yb O", "tags": "011011101101010001010010001001110010000111001101111111010001000001001111211122121221111211221111112221122222122211212222221212211111221222121111111111111111111111111111111111111111111", "positions_angstrom": [[2.528, 2.356, 7.999], [2.513, 7.655, 11.399], [3.823, 0.346, 12.383], [9.384, 2.866, 5.726], [8.328, 6.124, 14.805], [7.112, 5.92, 10.545], [7.178, 3.85, 15.054], [5.701, 1.542, 8.384], [5.378, 1.69, 10.914], [2.332, 8.366, 9.953], [9.777, 0.232, 5.996], [8.982, 7.854, 10.198], [1.121, 2.605, 8.773], [0.924, 2.193, 11.886], [4.651, 5.591, 5.456], [5.046, 5.304, 8.61], [5.757, 1.38, 6.771], [9.808, 9.258, 9.95], [10.267, 6.33, 7.812], [9.17, 10.359, 10.885], [6.161, 8.542, 8.114], [0.676, 4.146, 8.616], [1.192, 0.647, 12.475], [8.3, 8.687, 6.444], [2.06, 7.514, 8.597], [2.782, 2.344, 6.38], [4.735, 2.679, 13.4], [6.246, 7.569, 5.671], [6.214, 5.723, 7.579], [0.945, 9.213, 10.108], [1.971, 3.174, 12.578], [7.585, 7.458, 10.982], [2.756, 3.814, 5.692], [6.211, 10.37, 6.297], [7.446, 3.031, 10.387], [10.495, 1.789, 7.931], [9.468, 9.701, 8.45], [2.093, 6.323, 6.287], [4.251, 1.66, 6.158], [3.825, 9.031, 9.627], [1.209, 2.109, 10.279], [2.502, 9.104, 13.737], [6.706, 8.83, 6.617], [8.045, 3.649, 6.312], [2.177, 7.618, 13.001], [7.852, 4.49, 12.575], [3.29, 5.213, 6.275], [2.675, 0.998, 14.689], [9.331, 4.891, 10.149], [4.736, 6.648, 9.437], [5.007, 1.43, 12.471], [5.317, 3.983, 9.478], [9.896, 2.53, 12.211], [7.854, 7.512, 12.536], [1.117, 7.121, 7.326], [7.939, 4.572, 10.935], [1.428, 1.684, 5.731], [7.371, 4.934, 5.484], [9.78, 4.975, 8.578], [7.323, 5.131, 14.008], [6.162, 5.963, 5.973], [6.855, 2.518, 6.336], [9.676, 9.382, 6.879], [8.59, 4.231, 7.752], [10.389, 1.69, 6.3], [5.23, 8.201, 9.424], [3.717, 4.89, 7.805], [0.492, 8.458, 6.634], [2.492, 0.171, 13.284], [6.306, 8.412, 10.617], [5.96, 2.534, 9.696], [7.541, 2.868, 16.244], [3.545, 8.992, 26.544], [5.336, 1.619, 18.745], [0.196, 0.224, 22.804], [5.235, 4.823, 21.058], [1.796, 2.592, 26.114], [1.796, 7.841, 26.111], [2.069, 1.503, 19.061], [7.048, 6.552, 26.48], [5.104, 10.411, 20.637], [3.545, 5.177, 25.013], [5.296, 7.84, 26.112], [0.804, 4.096, 15.182], [2.409, 0.192, 20.581], [3.586, 4.783, 15.66], [10.239, 7.987, 22.648], [0.05, 10.427, 25.013], [10.264, 3.31, 18.986], [7.315, 8.047, 18.617], [0.044, 3.742, 26.537], [5.295, 9.307, 24.724], [1.983, 1.157, 22.348], [5.352, 1.109, 22.36], [5.059, 6.525, 22.394], [1.61, 6.976, 19.206], [3.229, 3.881, 21.064], [8.677, 10.272, 20.52], [0.047, 6.553, 26.48], [3.547, 1.302, 26.486], [1.797, 4.056, 24.722], [6.865, 9.122, 20.09], [3.533, 8.944, 20.798], [8.798, 9.311, 24.72], [1.798, 1.33, 24.532], [8.799, 6.582, 24.526], [8.796, 2.59, 26.106], [0.047, 8.994, 26.538], [8.993, 9.693, 22.362], [7.043, 3.741, 26.533], [5.293, 1.328, 24.526], [7.047, 1.301, 26.477], [8.912, 6.499, 22.421], [1.652, 6.735, 22.408], [5.296, 6.579, 24.528], [7.062, 10.498, 22.848], [5.294, 2.591, 26.107], [8.795, 4.059, 24.719], [8.802, 1.331, 24.524], [0.046, 5.176, 25.012], [1.799, 6.578, 24.528], [7.046, 10.424, 25.011], [0.083, 5.386, 22.857], [3.546, 3.744, 26.539], [3.692, 2.912, 19.357], [7.045, 5.176, 25.011], [3.546, 10.426, 25.017], [1.592, 2.593, 20.917], [3.627, 10.492, 22.869], [5.352, 7.82, 20.878], [3.436, 5.291, 22.84], [9.141, 3.027, 16.698], [1.799, 9.305, 24.72], [8.797, 7.843, 26.108], [10.234, 6.022, 20.188], [3.546, 6.551, 26.483], [0.046, 1.302, 26.483], [5.294, 4.057, 24.717], [3.458, 7.799, 22.538], [7.047, 8.992, 26.537], [1.586, 8.064, 20.9], [8.916, 10.454, 17.23], [5.882, 2.375, 20.658], [6.936, 5.493, 22.873], [10.345, 9.383, 17.281], [8.003, 5.335, 20.848], [3.82, 7.778, 15.917], [5.802, 5.751, 13.872], [3.264, 6.604, 13.667], [0.399, 3.848, 16.838], [6.826, 0.355, 18.82], [7.65, 7.094, 16.786], [5.236, 10.42, 15.159], [0.404, 0.509, 18.64], [2.24, 5.595, 20.618], [3.694, 0.67, 17.956], [0.637, 7.362, 13.3], [7.844, 8.086, 21.723], [3.72, 2.468, 22.413], [1.29, 9.816, 16.37], [6.988, 10.388, 14.706], [5.802, 6.197, 16.411], [7.23, 8.742, 15.368], [8.502, 5.318, 18.003], [6.542, 2.763, 17.527], [4.467, 6.242, 15.175], [9.23, 4.728, 19.474], [6.413, 0.669, 12.987], [8.878, 1.232, 18.967], [1.632, 2.644, 17.234], [2.929, 3.137, 14.345], [6.898, 2.878, 22.84], [3.204, 8.082, 18.98], [8.583, 10.193, 13.708], [7.521, 1.357, 15.611], [0.13, 8.23, 18.638], [8.382, 1.212, 12.044], [3.402, 9.859, 16.069], [0.872, 5.388, 17.675], [6.817, 3.862, 21.409], [8.162, 3.154, 20.194], [9.265, 7.952, 13.935], [9.66, 8.112, 16.176]]}, "structure_after_r2SCAN": {"cell_angstrom": [10.5, 10.5, 32.0], "elements": "O O O O O O O O O Si O O Si Si O Si Si Si O O O O O O O Si O O O O O Si O O O O O O O O O O Si Si Si O Si O O O Si O O O Si Si O O Si Si Si O Si O Si Si O O Si O Si Si O Hf O O Hf Hf Hf O O Hf Hf O O O O Hf O O O O Hf Hf Hf Hf Hf O O O O Hf Hf O O O Hf O Hf O O O Hf Hf O O Hf O O Hf O Hf O O O Hf Hf O O O O O O Hf O O O O O O O O O O W O O O O W O Yb O O O O O O O O W O O O O W W O Yb O Yb O O O O O Yb Yb O W O Yb O", "tags": "011011101101010001010010001001110010000111001101111111010001000001001111211122121221111211221111112221122222122211212222221212211111221222121111111111111111111111111111111111111111111", "positions_angstrom": [[2.528, 2.356, 7.999], [2.55, 7.663, 11.392], [3.79, 0.41, 12.245], [9.384, 2.866, 5.726], [8.385, 6.115, 14.777], [7.119, 5.936, 10.522], [7.236, 3.849, 15.047], [5.701, 1.542, 8.384], [5.609, 1.632, 10.921], [2.338, 8.372, 9.944], [9.777, 0.232, 5.996], [8.976, 7.88, 10.218], [1.121, 2.605, 8.773], [0.876, 2.15, 11.872], [4.651, 5.591, 5.456], [5.046, 5.304, 8.61], [5.757, 1.38, 6.771], [9.81, 9.273, 9.951], [10.267, 6.33, 7.812], [9.176, 10.4, 10.864], [6.161, 8.542, 8.114], [0.676, 4.146, 8.616], [1.16, 0.612, 12.473], [8.3, 8.687, 6.444], [2.06, 7.514, 8.597], [2.782, 2.344, 6.38], [4.801, 2.68, 13.311], [6.246, 7.569, 5.671], [6.214, 5.723, 7.579], [0.941, 9.203, 10.126], [1.924, 3.129, 12.575], [7.576, 7.47, 10.978], [2.756, 3.814, 5.692], [6.211, 10.37, 6.297], [7.493, 3.087, 10.304], [10.495, 1.789, 7.931], [9.468, 9.701, 8.45], [2.093, 6.323, 6.287], [4.251, 1.66, 6.158], [3.824, 9.048, 9.605], [1.191, 2.086, 10.275], [2.618, 9.128, 13.699], [6.706, 8.83, 6.617], [8.045, 3.649, 6.312], [2.241, 7.63, 12.993], [7.866, 4.481, 12.549], [3.29, 5.213, 6.275], [2.762, 1.021, 14.608], [9.365, 4.932, 10.159], [4.737, 6.654, 9.434], [5.046, 1.393, 12.427], [5.301, 3.979, 9.499], [9.843, 2.484, 12.185], [7.842, 7.49, 12.536], [1.117, 7.121, 7.326], [7.965, 4.603, 10.911], [1.428, 1.684, 5.731], [7.371, 4.934, 5.484], [9.78, 4.975, 8.578], [7.371, 5.125, 13.987], [6.162, 5.963, 5.973], [6.855, 2.518, 6.336], [9.676, 9.382, 6.879], [8.59, 4.231, 7.752], [10.389, 1.69, 6.3], [5.227, 8.209, 9.416], [3.717, 4.89, 7.805], [0.492, 8.458, 6.634], [2.51, 0.189, 13.217], [6.295, 8.425, 10.622], [6.004, 2.552, 9.663], [7.673, 2.832, 16.184], [3.634, 8.654, 26.518], [5.442, 1.517, 18.633], [0.308, -0.102, 22.798], [5.275, 4.547, 21.043], [1.885, 2.253, 26.088], [1.886, 7.502, 26.085], [2.209, 1.257, 19.067], [7.137, 6.213, 26.454], [5.204, 10.097, 20.725], [3.634, 4.838, 24.987], [5.385, 7.501, 26.086], [0.992, 4.022, 15.237], [2.54, -0.074, 20.567], [3.685, 4.77, 15.664], [10.338, 7.675, 22.685], [0.139, 10.088, 24.987], [10.312, 3.217, 18.965], [7.388, 7.94, 18.626], [0.133, 3.404, 26.511], [5.384, 8.968, 24.698], [2.078, 0.852, 22.323], [5.444, 0.822, 22.35], [5.138, 6.212, 22.39], [1.698, 6.794, 19.247], [3.256, 3.627, 21.088], [8.742, 10.061, 20.56], [0.136, 6.214, 26.454], [3.636, 0.964, 26.46], [1.886, 3.717, 24.696], [6.941, 8.929, 20.144], [3.648, 8.66, 20.873], [8.887, 8.972, 24.694], [1.887, 0.991, 24.506], [8.888, 6.243, 24.5], [8.885, 2.251, 26.08], [0.136, 8.655, 26.512], [9.089, 9.405, 22.365], [7.132, 3.402, 26.507], [5.382, 0.989, 24.5], [7.136, 0.962, 26.451], [9.011, 6.214, 22.385], [1.699, 6.462, 22.408], [5.385, 6.24, 24.502], [7.139, 10.174, 22.849], [5.383, 2.252, 26.081], [8.884, 3.72, 24.693], [8.891, 0.992, 24.498], [0.135, 4.837, 24.986], [1.888, 6.239, 24.502], [7.135, 10.086, 24.985], [0.156, 5.076, 22.855], [3.635, 3.405, 26.513], [3.795, 2.682, 19.398], [7.134, 4.837, 24.985], [3.635, 10.087, 24.991], [1.67, 2.312, 20.926], [3.702, 10.175, 22.867], [5.478, 7.56, 20.96], [3.524, 4.954, 22.843], [9.255, 3.044, 16.653], [1.888, 8.966, 24.694], [8.886, 7.504, 26.082], [10.253, 5.89, 20.298], [3.635, 6.212, 26.457], [0.136, 0.963, 26.457], [5.383, 3.719, 24.691], [3.538, 7.448, 22.556], [7.136, 8.653, 26.511], [1.677, 7.842, 20.953], [8.965, 10.343, 17.287], [5.956, 2.11, 20.624], [7.018, 5.15, 22.871], [10.447, 9.307, 17.293], [7.973, 5.147, 20.81], [3.918, 7.814, 15.897], [5.855, 5.758, 13.844], [3.305, 6.59, 13.666], [0.543, 3.721, 16.889], [6.863, 0.229, 18.902], [7.735, 7.048, 16.765], [5.393, 10.564, 15.388], [0.473, 0.364, 18.71], [2.273, 5.335, 20.644], [3.802, 0.508, 17.945], [0.698, 7.412, 13.32], [7.984, 7.82, 21.706], [3.805, 2.146, 22.379], [1.362, 9.838, 16.37], [7.082, 10.368, 14.704], [5.882, 6.176, 16.41], [7.304, 8.695, 15.339], [8.569, 5.302, 18.007], [6.667, 2.644, 17.464], [4.544, 6.252, 15.16], [9.26, 4.621, 19.469], [6.366, 0.543, 13.02], [8.943, 1.052, 19.049], [1.755, 2.492, 17.332], [3.001, 3.174, 14.27], [6.985, 2.541, 22.816], [3.347, 7.785, 19.08], [8.612, 10.158, 13.629], [7.777, 1.358, 15.501], [0.32, 8.091, 18.596], [8.281, 1.24, 11.948], [3.471, 9.874, 15.958], [0.966, 5.279, 17.76], [6.866, 3.585, 21.398], [8.239, 2.973, 20.146], [9.292, 7.955, 13.899], [9.748, 8.066, 16.151]]}, "run_times": ["melt and quench of 2 cells with the learned potential PET-MAD, 64 runs (183 atoms): 2,363 to 5,221 s each on 4 vCPUs (AMD EPYC, Intel Xeon).", "r²SCAN relaxation in VASP, 128 runs (183 atoms): 1,918 to 6,652 s each on 16 vCPUs (AMD EPYC, Intel Xeon).", "HSE06 single point in VASP, 4 runs (183 atoms): 1,917 to 3,871 s each on 16 vCPUs (AMD EPYC)."]}